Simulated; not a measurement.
{"formula": "TiAgAu2", "space_group": "P4/mmm", "property": "Bader charges", "method": {"name": "r²SCAN, with Bader's analysis of the density", "program": "our DFT code", "known_error": "In our tests on over 100 crystals, our DFT code's and VASP's mean charges of an element differed by 0.01 e in the median, and by about 0.3 e at most, in perchlorates, where our DFT code's match a calculation with all the electrons."}, "notes": ["A Bader charge is not an oxidation state: in a salt it's usually smaller, and in an alloy it also counts how the atoms share the space.", "Our own script averages the atoms' charges, and gives any maximum of the density on a bond between two like atoms of a non-metal or metalloid to those atoms.", "Electrons between the atoms, as in an electride, count as an atom's unless the density has a maximum there.", "The values leave out spin–orbit coupling.", "The remaining notes are on the crystal's structure and ground state.", "r²SCAN can give a metal moments that are too large, or that the real one lacks, and can choose the wrong order."], "caution": "The crystal's structure or ground state is in some doubt; see the notes after the results.", "values": {"mean_charges_e": {"Ti": 1.45, "Ag": 0.13, "Au": -0.79}, "mean_basin_volumes_Å3": {"Ti": 10.4, "Ag": 16.5, "Au": 21.0}}, "structure": {"cell": {"a": 2.993, "c": 7.688}, "sites": [["Ti", "1a", 0, 0, 0], ["Ag", "1b", 0, 0, 0.5], ["Au", "2h", 0.5, 0.5, 0.238]], "relaxed_in": "r²SCAN", "starting_structure": "a calculated one from the Alexandria database"}, "ground_state": {"method": "r²SCAN", "program": "our DFT code", "energy_above_hull_meV_per_atom": 68, "magnetic_order": "ferromagnetic", "kind_of_order_is_decided_in_this_method": false}, "notes_on_the_results": {"notes": ["The remaining notes are on the crystal's structure and ground state.", "The magnetic order is undecided, since the lowest states are too close to rank with confidence."]}, "run_times": {"this_property": ["Our DFT code, r²SCAN single point with Bader charges (4 atoms, 3,456 k-points, spin-polarised): 2.2 min on 4 vCPUs (Intel Xeon)."]}}